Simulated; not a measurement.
{"title": "The residual resistivity of WC (WC type) with O on sites of C, 5.9 for each 100 of all its sites, which is 12% of its C sites", "composition, at.%": {"W": 50.0, "C": 44.1, "O": 5.9}, "the perfect crystal": "WC (WC type), P-6m2 (187)", "series": ["The residual resistivity of WC (WC type) with O on sites of C", "The residual resistivity of WC (WC type) with defects, about 6 for each 100 of all the crystal's sites", "The residual resistivity of carbides with O on sites of C, about 6 for each 100 of all the crystal's sites"], "method": "The Kubo–Greenwood formula, summed by our own script on the levels and velocities of plane-wave PAW DFT in VASP 6.6.1, in r²SCAN, PBEsol and LDA, all on structures that PBEsol relaxed at 520 eV on 2×2×2 k-points. Each method has one self-consistent run on each cell, on 8 other inequivalent k-points, at 400 eV, with a Gaussian smearing of 0.1 eV and the PBE PAW datasets C, O and W. The runs have no spin, and no moments were tried. A periodic cell conducts perfectly by itself, so each one's conductivity, as a mean over directions, was summed with an added scattering rate η of 0.1 to 0.5 eV (a Lorentzian's half width), and fitted to 1/(ρ + aη) + cη. The result is the cells' mean ρ, and the extrapolation is our own. The atoms are at rest, so it leaves out phonons, as well as grain boundaries, surfaces, spin–orbit coupling and localisation beyond the cell.", "structures found by": "Three supercells of different shapes each had 102 W and 102 C sites. In each, 12 random C atoms were replaced by O. Each cell was shaken and relaxed on the learned potential PET-MAD, and PBEsol then relaxed its atoms and its cell. The disorder is frozen in, and wasn't annealed. We didn't calculate whether the crystal would hold so much, or would hold it in this form, so a real film may instead have other defects, clusters or a second phase.", "our tests": "We compared about 680 of our results with about 3 defects for each 100 sites, in PBEsol, with the dilute limit by another method and program, which they needn't match exactly. In hosts with ample carriers, about 530 defects with no spin gave a median of 0.99 times that limit, with four fifths between 0.78 and 1.22 times, and all between 0.3 and 2.5. Another 70 weak scatterers, whose limit is under 5 µΩ·cm, gave 0.8 to 2.3 times, and 34 that were run with spin 0.2 to 1.9. In semimetals and other hosts with few carriers, 46 gave 0.1 to 3.3 times. That leaves out the cases that we call unresolved and ten whose guests lay in another place, and no larger amount was compared. The functionals share these errors, so their spread is no bound on them.", "lab check": "This method narrowly passed its lab check on crystals. r²SCAN (or PBEsol, for three with moments) was off by a factor of 1.32 on average, where our limit for passing is 1.35, against the measured residual resistivities of 21 crystals with 2 to 26% of vacancies or solutes. It gave 0.6 to 1.3 times the measured value, but 3.5 times for one nitride whose perfect crystal is unstable. It put in the right order all ten pairs that differ only in amount, and whose measured values differ by over 20%. None had interstitials or exchanged atoms, and none was of NiAl, TiN, Ru, Mo, Rh or Ir.", "doubts": ["Some of these results are doubtful; see the notes after them."], "results": {"r²SCAN": {"the residual resistivity, in µΩ·cm": 14.8, "the same from each cell alone, µΩ·cm": [24.6, 10.8, 8.8], "the same from η of 0.2 to 0.6 eV, µΩ·cm": 17.6, "the same for the perfect crystal, which should give zero, µΩ·cm": 1.4, "states at the Fermi level, per eV and atom": 0.22, "the perfect crystal's states there": 0.12}, "PBEsol": {"the residual resistivity, in µΩ·cm": 17.1, "the same from each cell alone, µΩ·cm": [27.2, 13.1, 11.0], "the same from η of 0.2 to 0.6 eV, µΩ·cm": 20.5, "the same for the perfect crystal, which should give zero, µΩ·cm": 1.1, "states at the Fermi level, per eV and atom": 0.24, "the perfect crystal's states there": 0.15}, "LDA": {"the residual resistivity, in µΩ·cm": 16.8, "the same from each cell alone, µΩ·cm": [26.9, 12.8, 10.8], "the same from η of 0.2 to 0.6 eV, µΩ·cm": 20.1, "the same for the perfect crystal, which should give zero, µΩ·cm": 0.9, "states at the Fermi level, per eV and atom": 0.24, "the perfect crystal's states there": 0.16}}, "the methods' range, as % of their mean": 14, "the resistivity over the number of defects for each 100 of all the sites, µΩ·cm": {"r²SCAN": 2.5, "PBEsol": 2.9, "LDA": 2.9}, "the relaxed cells, in PBEsol": {"density, g/cm³": 15.8, "the perfect crystal's density, g/cm³": 15.8, "swelling over the perfect crystal with as many sites, % by volume (unsure by 0.5 points or more)": 0.0, "the largest principal strain of any cell against the perfect crystal, at equal volumes, % (unsure by up to 2 points)": 0.2, "rms move of the atoms from their sites, Å": 0.02, "shortest and typical distance from an atom of the first element to the nearest of the second, Å": {"O–O": [2.79, 2.87], "O–C": [2.79, 2.82], "O–W": [2.16, 2.2], "C–C": [2.82, 2.83], "C–W": [2.12, 2.17], "W–W": [2.74, 2.81]}}, "the first cell": {"vectors, Å": [[8.693, 0.0, -8.506], [5.793, 10.033, 5.668], [7.237, -7.521, 8.499]], "atoms, Å": [["C", 15.91, -5.85, 1.41], ["C", 14.47, -3.34, -1.43], ["C", 10.13, -5.86, 7.08], ["C", 2.91, 1.66, 1.41], ["C", 11.62, 1.64, -4.25], ["C", 8.68, -3.34, 4.25], ["C", 8.68, -3.34, 7.08], ["C", 17.37, -3.35, 1.41], ["C", 7.25, -0.83, 1.42], ["C", 7.23, -0.83, 4.25], ["C", 7.24, -0.83, 7.08], ["C", 13.03, -5.85, 4.25], ["C", 5.8, 1.67, -1.42], ["C", 5.81, 1.67, 1.42], ["C", 5.81, 1.67, 4.24], ["C", 14.49, 1.67, -1.42], ["C", 4.35, 4.18, 1.43], ["C", 18.82, -0.84, 4.25], ["C", 11.58, -3.35, 1.42], ["C", 11.58, -3.34, 4.25], ["C", 11.58, -3.34, 7.09], ["C", 10.14, -0.84, 1.41], ["C", 10.13, -0.84, 4.25], ["C", 10.13, -0.84, 7.09], ["C", 10.12, -0.84, 9.92], ["C", 8.69, 1.66, -4.25], ["C", 8.7, 1.67, -1.42], ["C", 8.68, 1.68, 1.42], ["C", 8.7, 1.67, 4.25], ["C", 8.7, 1.68, 7.08], ["C", 17.38, 1.67, 1.41], ["C", 7.24, 4.18, -1.41], ["C", 7.24, 4.19, 4.24], ["C", 7.26, 4.2, 7.08], ["C", 13.04, -0.85, 9.92], ["C", 5.8, 6.68, 4.26], ["C", 14.47, -3.34, 1.41], ["C", 14.48, -3.34, 4.25], ["C", 13.03, -0.81, -1.42], ["C", 13.03, -0.83, 1.42], ["C", 13.03, -0.83, 4.25], ["C", 13.02, -0.84, 7.08], ["C", 11.59, 1.67, 1.41], ["C", 11.57, 1.68, 4.25], ["C", 11.56, 1.67, 7.08], ["C", 11.56, 1.67, 9.92], ["C", 20.27, 1.67, 4.25], ["C", 10.15, 4.17, -4.25], ["C", 10.15, 4.18, -1.42], ["C", 10.13, 4.19, 1.42], ["C", 10.12, 4.18, 9.9], ["C", 15.93, -0.83, 7.08], ["C", 8.68, 6.68, 1.41], ["C", 8.69, 6.7, 4.24], ["C", 8.69, 6.65, 7.07], ["C", 1.43, -0.84, 1.4], ["C", 15.92, -0.84, 1.42], ["C", 15.92, -0.84, 4.25], ["C", 14.49, 1.69, 1.41], ["C", 14.47, 1.68, 4.25], ["C", 14.46, 1.68, 7.09], ["C", 14.46, 1.68, 9.92], ["C", 13.06, 4.17, -1.44], ["C", 13.06, 4.19, 1.41], ["C", 13.03, 4.19, 4.25], ["C", 13.01, 4.21, 7.08], ["C", 13.0, 4.19, 9.91], ["C", 7.22, -5.86, 7.08], ["C", 11.6, 6.69, -1.42], ["C", 11.61, 6.7, 1.41], ["C", 11.61, 6.69, 4.25], ["C", 5.76, -3.32, 4.23], ["C", 10.14, 9.2, 1.42], ["C", 4.34, -0.83, -1.42], ["C", 4.37, -0.84, 1.41], ["C", 17.37, 1.67, 4.25], ["C", 17.37, 1.68, 7.08], ["C", 15.93, 4.2, 1.41], ["C", 15.93, 4.18, 4.25], ["C", 15.92, 4.18, 7.09], ["C", 10.13, -5.85, 4.25], ["C", 14.53, 6.71, 1.4], ["C", 8.71, -3.32, -1.42], ["C", 8.68, -3.34, 1.42], ["C", 13.03, 9.2, -1.42], ["C", 7.25, -0.82, -4.26], ["C", 7.26, -0.82, -1.42], ["C", 18.81, 4.17, 4.25], ["C", 13.03, -5.85, 1.41], ["C", 11.57, -3.35, -1.42], ["O", 4.3, -0.85, 4.26], ["O", 4.35, 4.18, 4.23], ["O", 10.14, -0.81, -1.39], ["O", 7.24, 4.19, 1.4], ["O", 14.49, 6.69, -1.42], ["O", 11.58, 1.66, -1.39], ["O", 10.15, 4.19, 4.25], ["O", 10.15, 4.19, 7.04], ["O", 11.59, -3.29, -4.21], ["O", 7.24, 9.2, 4.23], ["O", 5.8, -3.33, 1.4], ["O", 10.19, -0.86, -4.22], ["W", 21.7, 2.52, 5.67], ["W", 5.77, -5.01, 5.67], ["W", 4.31, -2.51, 2.78], ["W", 15.94, 2.52, 11.3], ["W", 2.91, 0.0, 0.0], ["W", 2.9, 0.01, 2.76], ["W", 8.68, -5.01, 2.84], ["W", 8.68, -5.02, 5.67], ["W", 8.68, -5.02, 8.49], ["W", 7.27, -2.48, -0.02], ["W", 7.26, -2.49, 2.86], ["W", 7.23, -2.5, 5.67], ["W", 18.82, 2.52, 8.49], ["W", 5.8, 0.0, -2.84], ["W", 5.8, 0.0, -0.01], ["W", 5.81, 0.01, 2.81], ["W", 5.81, 0.01, 5.7], ["W", 4.35, 2.5, -0.01], ["W", 4.36, 2.48, 2.8], ["W", 10.11, -2.5, 11.31], ["W", 11.58, -5.02, 0.01], ["W", 11.58, -5.02, 2.83], ["W", 11.58, -5.01, 5.66], ["W", 10.11, -2.54, -2.79], ["W", 10.14, -2.52, 0.04], ["W", 10.13, -2.51, 2.84], ["W", 10.13, -2.51, 5.67], ["W", 10.13, -2.51, 8.5], ["W", 8.68, 0.01, -5.7], ["W", 8.67, 0.03, -2.83], ["W", 8.68, 0.02, 0.03], ["W", 8.69, 0.0, 2.84], ["W", 8.69, 0.0, 5.67], ["W", 8.68, 0.0, 8.5], ["W", 7.25, 2.51, -2.84], ["W", 7.24, 2.49, -0.03], ["W", 7.25, 2.5, 2.85], ["W", 7.25, 2.52, 5.67], ["W", 13.01, -2.5, 8.47], ["W", 5.79, 5.05, 2.83], ["W", 5.84, 5.0, 5.66], ["W", 14.47, -5.02, 0.0], ["W", 14.47, -5.01, 2.83], ["W", 13.04, -2.51, -2.77], ["W", 13.03, -2.5, 0.01], ["W", 13.03, -2.51, 2.84], ["W", 13.03, -2.51, 5.66], ["W", 11.62, 0.01, -2.83], ["W", 11.6, -0.01, 0.06], ["W", 11.58, 0.0, 2.84], ["W", 11.58, 0.0, 5.67], ["W", 11.58, -0.01, 8.5], ["W", 11.58, -0.01, 11.33], ["W", 10.15, 2.49, -5.68], ["W", 10.14, 2.51, -2.86], ["W", 10.12, 2.52, 0.02], ["W", 10.14, 2.5, 2.81], ["W", 10.14, 2.47, 5.67], ["W", 10.13, 2.49, 8.53], ["W", 8.69, 5.01, -2.84], ["W", 8.71, 5.03, -0.04], ["W", 8.69, 5.05, 2.82], ["W", 8.66, 5.04, 5.65], ["W", 8.65, 5.0, 8.51], ["W", 7.24, 7.5, 2.8], ["W", 7.28, 7.5, 5.65], ["W", 15.92, -2.51, 0.0], ["W", 15.92, -2.51, 2.83], ["W", 14.48, 0.01, 0.01], ["W", 14.48, 0.0, 2.84], ["W", 14.47, 0.0, 5.66], ["W", 14.47, 0.0, 8.49], ["W", 13.08, 2.48, -2.84], ["W", 13.06, 2.52, 0.02], ["W", 13.03, 2.52, 2.83], ["W", 13.02, 2.52, 5.67], ["W", 13.01, 2.51, 8.5], ["W", 13.0, 2.52, 11.31], ["W", 11.58, 5.02, -2.82], ["W", 11.6, 5.02, -0.01], ["W", 11.61, 5.04, 2.8], ["W", 11.65, 5.01, 5.63], ["W", 11.58, 5.02, 8.55], ["W", 10.14, 7.53, -0.01], ["W", 10.14, 7.53, 2.82], ["W", 10.13, 7.53, 5.63], ["W", 17.37, 0.0, 2.83], ["W", 17.38, 0.0, 5.66], ["W", 15.94, 2.52, 0.0], ["W", 15.93, 2.51, 2.84], ["W", 15.92, 2.51, 5.67], ["W", 15.92, 2.51, 8.49], ["W", 14.5, 5.01, 0.02], ["W", 14.5, 5.03, 2.83], ["W", 14.48, 5.02, 5.67], ["W", 13.02, 7.53, -2.86], ["W", 13.03, 7.55, 0.02], ["W", 13.06, 7.54, 2.83], ["W", 18.82, 2.5, 2.83], ["W", 18.82, 2.51, 5.66], ["W", 17.38, 5.0, 2.87], ["W", 15.97, 7.53, -0.07]]}, "notes_on_the_results": {"doubts": ["In r²SCAN, PBEsol and LDA the cells differ so much that the value is over 15% unsure.", "The perfect crystal should give zero, but gives 1.4 µΩ·cm in r²SCAN, as the fit can take low transitions between a crystal's own bands for scattering. This value may be too high by about as much."]}, "run_times": ["relaxations with the learned potential PET-MAD, and not DFT, 4 runs (204 atoms): 20 to 32 s each on 4 vCPUs (Intel Xeon).", "PBEsol relaxation, in VASP, 4 runs (204 atoms): 679 to 2,788 s each on 32 vCPUs (AMD EPYC).", "r²SCAN single point with optical matrix elements, in VASP, 6 runs (204 atoms): 1,192 to 1,706 s each on 32 vCPUs (AMD EPYC).", "PBEsol single point with optical matrix elements, in VASP, 6 runs (204 atoms): 882 to 1,366 s each on 32 vCPUs (AMD EPYC).", "LDA single point with optical matrix elements, in VASP, 6 runs (204 atoms): 912 to 1,544 s each on 32 vCPUs (AMD EPYC, Intel Xeon)."]}